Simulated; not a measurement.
{"reaction": "Mo(NMe2)6 → Mo(NMe2)5 + NMe2", "what": "Loss of NMe2 from hexakis(dimethylamido)molybdenum as a radical, in the gas", "ligands": {"NMe2": "dimethylamido"}, "about": "Each species is calculated as one uncharged molecule in vacuum, in its lowest form found, whatever its form in a real solid, liquid or vapour. Molecules are chosen to fill series, and some have never been made.", "series": ["Loss of X from MoX6 as a radical, in the gas", "Loss of NMe2 from Mo(NMe2)Z5 as a radical, in the gas", "Loss of NMe2 from Mo(NMe2)ₙ as a radical, in the gas"], "method": {"program": "The DFT code, in Gaussian basis sets, with all electrons and scalar relativity (X2C).", "structures": "Shapes, conformers and spins were searched with the learned potential OrbMol-v2. The lowest few of each spin were then relaxed in PBE0-D3(BJ), which also gave the harmonic vibrations. That used x2c-TZVPPall on C and H, and the energies' basis on other atoms.", "energies": "Single points on those structures, each with a search for lower electronic states, in x2c-TZVPPall (quadruple zeta from K on) with added diffuse functions, and with no counterpoise correction. Open shells are unrestricted, and so is a singlet where that lowers it. Each species has the spin that is lowest in ωB97M-V, which is the main method. ωB97M(2) is a double hybrid. Its second-order term can fail badly for a partly filled d shell, above all in the first row.", "thermal_terms": "An ideal gas at 1 bar, of rigid rotors with PBE0-D3(BJ)'s unscaled harmonic vibrations. The entropy of modes under about 100 cm⁻¹ is damped by Grimme's formula. Only one conformer counts, so entropies and free energies of floppy molecules are rough. All the methods share these terms, and the spin–orbit shift.", "charges_and_bond_orders": "Intrinsic charges and spin populations come from the DFT code's own form of intrinsic atomic orbitals, and bond orders are Wiberg–Mayer indices in similar orbitals.", "spin_orbit_coupling": "Its shift is that of self-consistent two-component PBE0, in a triple-zeta basis with spin–orbit core potentials on heavy atoms. A light degenerate radical has its first-order lowering instead, and a free F, Cl or Br atom has its hydride's shift plus that lowering (an atom's from the DFT code's built-in PBE atom)."}, "check_against_measurements": "This reaction counts as unchecked, as the check had too few cases like it. On 30 measured transition metals' bond enthalpies (nearly all to F, Cl or methyl, and none of them to Zr or Hf), ωB97M-V is off by a mean of 18 kJ/mol (4.8%), and passes the marks that were set beforehand.", "check_of_the_search": "Of 139 random reactions that were searched again, with 2.5 times the effort and other random starts, 0 of 263 species and 2 of 32 saddles came out over 4 kJ/mol lower. The largest fall in a barrier was 41 kJ/mol (13%). The reaction enthalpies moved by a mean of 0.1 kJ/mol (0.04%). That leaves out 1 whose repeat hadn't ended.", "products_less_reactants": {"enthalpy_at_298_K_kJ_per_mol": {"ωB97M-V": 141.8, "PBE0-D3(BJ)": 156.1, "r²SCAN-D4": 185.1, "ωB97M(2)": 208.8}, "agreement": "The 4 values agree on its sign. They span 67 kJ/mol, or 47% of ωB97M-V's.", "its_parts_kJ_per_mol": {"ωB97M-V electronic energy": 153.9, "spin–orbit shift": -0.2, "PBE0-D3(BJ) zero-point energy": -16.2, "heating to 298 K": 4.4}, "PBE0-D3(BJ)_entropy_at_298_K_J_per_mol_K": 241, "ωB97M-V_Gibbs_energy_at_1_bar_kJ_per_mol": {"298 K": 70, "500 K": 22, "700 K": -24}, "D3(BJ)_dispersion's_part_of_PBE0's_value_kJ_per_mol": 32.6}, "the_broken_bond_in_PBE0-D3(BJ)": {"ligand": "NMe2", "distances_Å": {"Mo–N": 2.021}, "bond_order": 0.85, "relaxed_force_constant_N_per_m": 261, "ligand's_intrinsic_charge_e": -0.25, "ligand's_Bader_charge_e": -0.41, "electronic_energy_to_part_the_unrelaxed_fragments_kJ_per_mol": 242, "their_relaxation_afterwards_kJ_per_mol": {"the rest": -72, "the ligand": -2}}, "ceilings_on_the_rate": {"method": "A rough ceiling, as no path was searched: the equilibrium constant, times the rate at which the two products would rejoin if every collision of hard spheres 5 Å across did so, and at most kT/h. A barrier to rejoining, a change of spin or the need to line up makes the real rate lower, perhaps by powers of ten. It's the forward rate alone, in the high-pressure limit, so a small molecule at a reactor's pressure can be far slower, and a surface far faster. The rates aren't checked against measurements, and an error of 10 kJ/mol changes one 8-fold at 300 °C. The methods share their entropies, whose error can be tenfold too, and isn't in the spread.", "200 °C": {"log10_of_the_rate_per_s": {"ωB97M-V": 6.6, "PBE0-D3(BJ)": 5.0, "r²SCAN-D4": 1.8, "ωB97M(2)": -0.8}, "spread_across_methods_in_powers_of_ten": 7.4, "in_ωB97M-V": {"set_by": "the products' parting", "ΔH_kJ_per_mol": 141, "log10_of_the_prefactor_of_exp(−ΔH/RT)_per_s": 22.1}}, "300 °C": {"log10_of_the_rate_per_s": {"ωB97M-V": 9.3, "PBE0-D3(BJ)": 8.0, "r²SCAN-D4": 5.3, "ωB97M(2)": 3.2}, "spread_across_methods_in_powers_of_ten": 6.1, "in_ωB97M-V": {"set_by": "the products' parting", "ΔH_kJ_per_mol": 139, "log10_of_the_prefactor_of_exp(−ΔH/RT)_per_s": 22.0}}, "400 °C": {"log10_of_the_rate_per_s": {"ωB97M-V": 11.1, "PBE0-D3(BJ)": 10.0, "r²SCAN-D4": 7.7, "ωB97M(2)": 5.9}, "spread_across_methods_in_powers_of_ten": 5.2, "in_ωB97M-V": {"set_by": "the products' parting", "ΔH_kJ_per_mol": 138, "log10_of_the_prefactor_of_exp(−ΔH/RT)_per_s": 21.8}}}, "species": [{"species": "Mo(NMe2)6", "name": "hexakis(dimethylamido)molybdenum", "formula": "C12H36MoN6", "spin": "singlet", "starts_relaxed": {"by the learned potential": 48, "by DFT, until clearly higher": 1}, "in_PBE0-D3(BJ)": {"bonds_to_the_centre": [{"ligand": "NMe2", "count": 6, "distances_Å": {"Mo–N": 2.02}, "bond_order": 0.85, "relaxed_force_constant_N_per_m": 261, "ligand's_intrinsic_charge_e": -0.25}], "angles_degrees": {"N–Mo–N": [90, 180]}, "centre's_charge_e": {"intrinsic": 1.5, "Bader": 2.44}, "dipole_moment_D": 0.0, "highest_filled_level_eV": -5.58, "orbital_gap_eV": 3.99, "zero_point_energy_kJ_per_mol": 1297.7, "entropy_at_298_K_J_per_mol_K": 705, "strongest_harmonic_infrared_bands_[cm⁻¹,km/mol]": [[548, 362], [989, 931], [1248, 194], [2967, 1962], [2995, 505]], "atoms_Å": "Mo 0.000 0.000 0.000; C -1.399 -2.573 1.012; N -0.885 -1.813 -0.103; C -1.116 -2.580 -1.304; H -0.907 -3.554 1.083; H -2.473 -2.778 0.890; H -1.252 -2.044 1.947; H -0.747 -2.058 -2.179; H -2.188 -2.785 -1.443; H -0.622 -3.562 -1.247; C -3.068 0.218 -0.375; N -1.800 0.891 -0.222; C -2.046 2.313 -0.255; H -3.767 0.504 0.426; H -2.945 -0.859 -0.359; H -3.555 0.502 -1.320; H -2.739 2.613 0.546; H -1.124 2.872 -0.143; H -2.524 2.610 -1.200; C 1.386 -0.522 -2.722; N 0.244 -0.006 -2.006; C -0.693 0.505 -2.978; H 1.858 0.263 -3.333; H 2.128 -0.923 -2.040; H 1.088 -1.316 -3.423; H -0.235 1.296 -3.591; H -1.576 0.909 -2.496; H -1.005 -0.283 -3.680; C -1.385 0.523 2.722; N -0.244 0.006 2.005; C 0.693 -0.506 2.977; H -2.128 0.923 2.039; H -1.087 1.318 3.421; H -1.857 -0.261 3.333; H 1.576 -0.909 2.495; H 0.235 -1.297 3.590; H 1.005 0.282 3.680; C 3.068 -0.219 0.373; N 1.800 -0.891 0.221; C 2.046 -2.313 0.256; H 3.554 -0.500 1.319; H 2.945 0.858 0.354; H 3.767 -0.507 -0.427; H 2.527 -2.609 1.201; H 1.124 -2.873 0.146; H 2.737 -2.615 -0.546; C 1.397 2.573 -1.012; N 0.885 1.813 0.103; C 1.118 2.580 1.304; H 1.249 2.044 -1.947; H 0.904 3.555 -1.082; H 2.472 2.779 -0.891; H 0.623 3.561 1.250; H 0.752 2.056 2.181; H 2.190 2.786 1.441"}}, {"species": "Mo(NMe2)5", "name": "pentakis(dimethylamido)molybdenum", "formula": "C10H30MoN5", "spin": "doublet", "⟨S²⟩_in_ωB97M-V": 0.757, "starts_relaxed": {"by the learned potential": 40, "by DFT, until clearly higher": 1}, "in_PBE0-D3(BJ)": {"bonds_to_the_centre": [{"ligand": "NMe2", "count": 4, "distances_Å": {"Mo–N": 2.004}, "bond_order": 0.84, "relaxed_force_constant_N_per_m": 250, "ligand's_intrinsic_charge_e": -0.29}, {"ligand": "NMe2", "count": 1, "distances_Å": {"Mo–N": 1.948}, "bond_order": 1.01, "relaxed_force_constant_N_per_m": 304, "ligand's_intrinsic_charge_e": -0.21}], "angles_degrees": {"N–Mo–N": [88, 89, 95, 107, 146, 170]}, "centre's_charge_e": {"intrinsic": 1.41, "Bader": 2.23}, "centre's_intrinsic_spin_population": 0.93, "dipole_moment_D": 0.29, "highest_filled_level_eV": -4.56, "orbital_gap_eV": 3.06, "zero_point_energy_kJ_per_mol": 1078.7, "entropy_at_298_K_J_per_mol_K": 666, "strongest_harmonic_infrared_bands_[cm⁻¹,km/mol]": [[975, 314], [988, 457], [2971, 744], [2976, 445], [3008, 334]], "atoms_Å": "Mo 0.000 0.000 0.000; C -1.821 -2.329 0.998; N -0.532 -1.840 0.590; C 0.470 -2.863 0.765; H -1.786 -2.736 2.020; H -2.172 -3.148 0.350; H -2.562 -1.533 0.983; H 1.454 -2.503 0.455; H 0.241 -3.760 0.173; H 0.546 -3.192 1.812; C -2.369 1.819 0.228; N -1.823 0.608 -0.323; C -2.770 -0.106 -1.137; H -1.613 2.369 0.785; H -3.196 1.593 0.916; H -2.771 2.481 -0.554; H -3.045 0.487 -2.020; H -2.350 -1.048 -1.486; H -3.699 -0.324 -0.590; C 0.356 -2.112 -2.212; N 0.678 -0.788 -1.724; C 1.552 -0.170 -2.695; H 1.239 -2.768 -2.246; H -0.406 -2.587 -1.602; H -0.024 -2.046 -3.240; H 2.518 -0.693 -2.763; H 1.739 0.869 -2.456; H 1.102 -0.213 -3.697; C 2.264 1.947 -0.282; N 0.859 1.731 -0.531; C 0.305 2.841 -1.258; H 2.695 1.111 0.272; H 2.436 2.860 0.305; H 2.835 2.065 -1.214; H -0.721 2.638 -1.555; H 0.884 3.047 -2.170; H 0.322 3.769 -0.664; C 0.814 1.722 2.420; N 0.435 0.417 1.921; C 0.431 -0.490 3.046; H 1.849 1.738 2.792; H 0.171 1.996 3.267; H 0.708 2.486 1.656; H -0.194 -0.091 3.857; H 0.043 -1.462 2.770; H 1.440 -0.622 3.463"}}, {"species": "NMe2", "name": "dimethylaminyl radical", "formula": "C2H6N", "smiles": "C[N]C", "spin": "doublet", "⟨S²⟩_in_ωB97M-V": 0.754}], "run_times": ["search over shapes, conformers and spins, with the learned potential OrbMol-v2, 3 runs (9 to 55 atoms): 11 to 996 s each on 4 vCPUs (AMD EPYC).", "PBE0-D3(BJ) relaxations and vibrations, in the DFT code (55 atoms): 1,034 s on 32 vCPUs (AMD EPYC).", "single points in four functionals, with PBE0's charges and bond orders, in the DFT code (55 atoms): 374 s on 32 vCPUs (AMD EPYC).", "PBE0-D3(BJ) relaxations and vibrations, in the DFT code (46 atoms): 7,811 s on 16 vCPUs (AMD EPYC).", "single points in four functionals, with PBE0's charges and bond orders, in the DFT code (46 atoms): 701 s on 16 vCPUs (AMD EPYC).", "PBE0-D3(BJ) relaxations and vibrations, in the DFT code (9 atoms): 16 s on 4 vCPUs (AMD EPYC).", "single points in four functionals, with PBE0's charges and bond orders, in the DFT code (9 atoms): 31 s on 4 vCPUs (AMD EPYC).", "PBE0 single points without and with spin–orbit coupling, in the DFT code, 2 runs (46 to 55 atoms): 84 to 352 s each on 16 vCPUs (AMD EPYC).", "PBE0 single points without and with spin–orbit coupling, in the DFT code (9 atoms): 23 s on 4 vCPUs (AMD EPYC).", "PBE0-D3(BJ) single points of the two unrelaxed fragments, in the DFT code (46 atoms): 39 s on 16 vCPUs (AMD EPYC)."]}